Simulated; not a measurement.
{"formula": "La3PdSi3", "space_group": "Imm2", "property": "Bader charges", "method": {"name": "r²SCAN, with Bader's analysis of the density", "program": "our DFT code", "known_error": "In our tests on over 100 crystals, our DFT code's and VASP's mean charges of an element differed by 0.01 e in the median, and by about 0.3 e at most, in perchlorates, where our DFT code's match a calculation with all the electrons."}, "notes": ["Sites are numbered by element in the order of the structure's list, and are given only where an element's atoms differ by 0.05 e or more.", "A Bader charge is not an oxidation state: in a salt it's usually smaller, and in an alloy it also counts how the atoms share the space.", "Our own script averages the atoms' charges, and gives any maximum of the density on a bond between two like atoms of a non-metal or metalloid to those atoms.", "Electrons between the atoms, as in an electride, count as an atom's unless the density has a maximum there."], "caution": "The crystal's structure or ground state is in some doubt; see the notes after the results.", "values": {"mean_charges_e": {"La": 1.38, "Pd": -1.13, "Si": -1.0}, "charges_of_unlike_sites_e": {"La1": 1.26, "La2": 1.32, "La3": 1.55, "Si1": -1.18, "Si2": -1.13, "Si3": -0.68}, "mean_basin_volumes_Å3": {"La": 24.3, "Pd": 23.4, "Si": 25.1}}, "structure": {"cell": {"a": 4.15, "b": 4.41, "c": 18.755}, "sites": [["La", "2a", 0, 0, 0], ["La", "2a", 0, 0, 0.3685], ["La", "2b", 0, 0.5, 0.6837], ["Pd", "2b", 0, 0.5, 0.2483], ["Si", "2a", 0, 0, 0.5466], ["Si", "2a", 0, 0, 0.8225], ["Si", "2b", 0, 0.5, 0.1209]], "relaxed_in": "r²SCAN", "starting_structure": "a calculated one from the Alexandria database"}, "ground_state": {"method": "r²SCAN", "program": "our DFT code", "energy_above_hull_meV_per_atom": 32, "magnetic_order": "ferromagnetic", "kind_of_order_is_decided_in_this_method": false}, "notes_on_the_results": {"notes": ["The remaining notes are on the crystal's structure and ground state.", "The magnetic order is undecided, since a rougher run with opposed spins, which are slight within the atomic spheres, ended near or below parallel spins and wasn't followed up. DFT often gives a metal weak moments that the real one lacks, so this one's may not be real."]}, "run_times": {"this_property": ["Our DFT code, r²SCAN single point with Bader charges (7 atoms, 512 k-points, spin-polarised): 50 s on 16 vCPUs (AMD EPYC)."]}}